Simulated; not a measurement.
{"formula": "Cs2PdPu3O12", "space_group": "R-3", "property": "relaxed structure and formation energy", "method": {"name": "r²SCAN+U (U = 1 eV on Pu)", "program": "dft", "known_error": "On 18 oxides and halides of Np and Pu in our tests, each left out of the fit of its elements' energies, it missed measured formation enthalpies by 0.04 eV per atom on average, but, partly against estimated enthalpies, it put some halides 0.05 to 0.27 too low."}, "notes": ["A learned potential took the relaxation's first steps, and DFT finished it. No distortion of lower symmetry was looked for, except any that an order of spins or orbitals brings, so the crystal may be unstable against one.", "The values with spin–orbit coupling rest on a further run, with no atom moved and the spins started along c. All the others leave it out.", "The hull is built from a list of measured and predicted phases of these elements, in the same method. Most of those were relaxed by a learned potential and then loosely by DFT, which in a few left the potential's cell as it was.", "The energies of the metals with a U, and of O₂, F₂ and Cl₂, each have a shift that is fitted to measured formation enthalpies.", "The density takes Pu's mass number as 244.", "A label such as O1 counts that element's sites, in the structure's order.", "The formation energy is relative to bcc Cs, fcc Pd (ferromagnetic in r²SCAN, unlike the real metal; the moments lower that metal by about 10 meV per Pd atom), Pu's fitted energy and O₂'s fitted energy.", "Our list of phases has no other structure of this formula, so none was compared.", "The moments on plutonium are the spins alone, without the orbital moment, which opposes the spin and is usually as large or larger. The real moments on plutonium, and their order, may be quite different, or they may vanish.", "Plutonium has no stable isotope, so this crystal is radioactive.", "The formation energy isn't corrected for spin–orbit coupling.", "In our tests on NpO₂ and PuO₂, the gap in r²SCAN+U was 0.9 to 1.4 eV too narrow (against the measured gaps in McCleskey et al., J. Appl. Phys. 113, 013515, 2013).", "With spin–orbit coupling a gap in r²SCAN+U is usually too narrow, so it needn't be nearer the real one than the gap without.", "r²SCAN+U can choose the wrong magnetic order, or give one to a crystal that really has none."], "caution": "Some of these results are doubtful; see the notes after them.", "values": {"formation_energy_eV_per_atom": -2.196, "energy_above_hull_meV_per_atom": 65, "band_gap_eV": 1.17, "gap_is_direct": false, "least_direct_gap_eV": 1.19, "density_g_per_cm3": 6.73, "volume_Å3_per_atom": 17.77, "magnetic_order": "ferromagnetic", "kind_of_order_is_decided_in_this_method": true, "net_moment_μB_per_formula_unit": 6.0, "band_gap_with_spin_orbit_eV": 1.02, "dimensions_of_bonding": 3, "is_polar": false, "nearest_neighbours_Å": {"Pu–O": 1.92, "Pd–O": 1.98, "Cs–O": 3.37}, "neighbours": {"Cs": "9 O (3 at 3.37, 3 at 3.38 and 3 at 3.60 Å) [9 more O at 3.97 to 4.02 Å]", "Pd": "6 O at 1.98 Å [PdO₆ octahedron, angles 87 to 93°]", "Pu": "6 O (2 at 1.92, 2 at 1.99 and 2 at 2.30 Å) [PuO₆ octahedron, uneven bonds]", "O1": "2 Pu at 1.92 and 2.30 Å (138° apart) and 2 Cs at 3.38 and 3.60 Å", "O2": "1 Pd at 1.98 Å, 1 Pu at 1.99 Å and 1 Cs at 3.37 Å"}, "shortest_distances_of_other_pairs_Å": {"Pd–Pu": 3.74, "Pu–Pu": 3.95}, "lowest_mixture_of_other_formulas": [{"formula": "CsPuO4", "space_group": "P2_1/c", "share_of_atoms": 0.667, "formation_energy_eV_per_atom": -2.352, "structure_is_by_analogy": true}, {"formula": "PdO2", "space_group": "Pnnm", "share_of_atoms": 0.167, "formation_energy_eV_per_atom": -0.547, "structure_is_by_analogy": true}, {"formula": "PuO2", "space_group": "Fm-3m", "share_of_atoms": 0.167, "formation_energy_eV_per_atom": -3.613, "structure_is_from": "the Materials Project"}], "energy_above_that_mixture_meV_per_atom": 65}, "structure": {"cell": {"a": 7.893, "c": 17.789}, "sites": [["Cs", "6c", 0, 0, 0.37], ["Pd", "3a", 0, 0, 0], ["Pu", "9d", 0.5, 0, 0.5], ["O", "18f", 0.0801, 0.514, 0.8593], ["O", "18f", 0.0893, 0.5437, 0.6063]], "relaxed_in": "r²SCAN+U (U = 1 eV on Pu)", "before_relaxation": {"source": "a calculated one from the Alexandria database", "space_group": "R-3m", "cell": {"a": 7.869, "c": 18.024}, "sites": [["Cs", "6c", 0, 0, 0.3739], ["Pd", "3a", 0, 0, 0], ["Pu", "9d", 0.5, 0, 0.5], ["O", "18h", 0.127, 0.873, 0.9372], ["O", "18h", 0.1276, 0.8724, 0.1911]]}}, "notes_on_the_results": {"notes": ["The crystal's relaxation began in space group R-3m with 18 atoms in the primitive cell, and didn't keep that symmetry.", "Through its 6 O, Pd shares corners with 6 Pu. Through its 6 O, Pu shares corners with 2 Pd and 4 Pu (Pu–O–Pu 138°). That count leaves out Cs.", "Occupations of the f shells' natural orbitals, out of 1 for each spin, with U = 1 eV on Pu: Pu, majority 0.99, 0.96, 0.56, 0.48, 0.28, 0.21, 0.18 and minority 0.37, 0.30, 0.18, 0.16, 0.13, 0.08, 0.00. These 5f orbitals are found without spin–orbit coupling, which would mix them, so the real states are combinations of them.", "The electrons with a U may settle in several states, and this is the lowest that a search found in this cell. The orbitals with a U have less symmetry than the starting structure, and the atoms were free to follow. An order of f orbitals can distort a crystal far more here than it really does.", "The band gap is indirect, from the zone-boundary point k = (0.5, 0, 0.5) to Γ. Both edges of the gap belong to the majority spin. The least direct gap within one spin lies at Γ. Here k is in the reciprocal axes of the conventional cell."]}, "run_times": {"relaxation_and_ground_state": ["The learned potential PET-OMat, first guess at the structure, which DFT may not use (18 atoms): 9 s on 4 vCPUs (Intel Xeon).", "r²SCAN+U single point, 14 runs (18 atoms): from 23 s (3×3×3 k-mesh, spin-polarised, light settings) to 3.1 min (3×3×3 k-mesh, spin-polarised) on 4 vCPUs (Intel Xeon), summing to 20 min.", "r²SCAN+U single point, 12 runs (spin-polarised): from 24 s (18 atoms, 3×3×3 k-mesh, light settings) to 4.0 min (72 atoms, 49 k-points) on 16 vCPUs (Intel Xeon), summing to 14 min.", "r²SCAN+U search for the lowest filling of the orbitals, 3 runs (18 atoms, 2×2×2 k-mesh, spin-polarised, light settings): 33 s to 12 min each on 4 vCPUs (Intel Xeon), summing to 13 min.", "r²SCAN+U relaxation, 2 runs (18 atoms, spin-polarised): 25 s (3×3×3 k-mesh, 2 steps) and 4.0 min (4×4×4 k-mesh, 14 steps) on 16 vCPUs (Intel Xeon).", "r²SCAN+U single point with band energies, 3 runs (18 atoms, spin-polarised): from 24 s (3×3×3 k-mesh, bands at 14 k-points) to 79 s (196 k-points, bands at 46 k-points) on 16 vCPUs (Intel Xeon), summing to 2.9 min.", "r²SCAN+U+SOC single point with band energies, 2 runs (18 atoms, 3×3×3 k-mesh): 3.0 min (bands at 14 k-points) and 7.4 min (with a search for the band edges over many further k-points) on 16 vCPUs (Intel Xeon).", "Together these used 11 vCPU-hours."]}}